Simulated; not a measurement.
{"title": "Diffusion of La through Rh, by vacancies", "series": ["Guests in Rh, on the host's site", "La in elemental metals, on the host's site"], "method": "Plane-wave PAW DFT in our DFT code, in a neutral periodic cell of the ideal crystal, of fixed size, at 0 K, with no zero-point energy or spin–orbit coupling. The learned potential PET-OMat-S 1.0 proposed starting structures, and gives none of the values. r²SCAN relaxed them with quicker settings: a 2×2×2 k-mesh, a smearing of 0.2 eV, coarser grids, larger cores for a host's late metals, and plane waves that fade out around 390 eV. r²SCAN's energies are single points at those structures, on a 6×6×6 mesh (interpolated from a coarser one) with that cutoff at 450 eV and a search for lower electronic and magnetic states, and are extrapolated from a smearing of 0.1 eV to none. PBEsol, RPBE and optB86b-vdW gave single points on the coarse mesh, with spin only where r²SCAN has moments and with those structures stretched to each one's own lattice, and take r²SCAN's correction for the mesh.", "search": "The potential found 3 forms and tried 29 paths between them. r²SCAN then made 4 relaxations, screened the saddles that could matter by single points, and made 2 climbing-image elastic bands, from bent starts. No saddle's vibrations were calculated. The search allows one vacancy, within 4.9 Å of the guest, and at most one host atom on a wrong site, so it leaves out clusters of vacancies. This is diffusion through the perfect lattice, while in a real film grain boundaries are often much faster.", "definitions": "The migration barrier is the highest saddle of the lowest path found on which the guest can travel without end, over the defect's lowest form. The pair has to travel as a whole, so the vacancy must also get round the guest, or leave it and come back. A binding energy is positive where the two attract. The activation energies are the highest saddle over the lone guest on its site, with and without the cost of making the vacancy, and hold at low temperature while few guests are paired. But where a vacancy costs less than the binding energy, most guests on these sites are paired in equilibrium, so the one with equilibrium vacancies counts from the pair, and equals the migration barrier. Clusters aren't allowed for. A guest that prefers another sort of site has to pay that difference too. A removed host atom joins the host. A relaxation volume is by how much the defect would swell a free crystal, and directions are on the conventional cell's three axes.", "known_errors": "Against measurements, the main method's activation energies were 7% off on average (0.23 eV, and at worst 32% too low, for Pt in Pt) for self-diffusion in 9 metals, and 6% off on average (0.22 eV, and at worst 17% too high, for Al in Zr) for 14 solutes in Ni, W, Ti and Zr. Differences between guests in one host were off by 0.28 eV, which is 74% of their mean size, and 10 of the 11 over 0.3 eV had the right sign. That misses our mark for the differences. The barrier wasn't checked apart from the other terms. In tests, a final mesh 1.6 times as dense moved 9 barriers by 0.01 eV on average (0.4% of their size, and 0.03 eV at most), and 21 vacancies' formation energies by 0.03 eV on average (1.4% of their size, and 0.13 eV at most). Cells of twice the size moved 14 barriers by 0.09 eV on average (3.0% of their size, and 0.39 eV at most), and 12 vacancies' formation energies by 0.07 eV on average (2.3% of their size, and 0.29 eV at most). VASP in our DFT code's place moved 7 barriers by 0.01 eV on average (0.3% of their size, and 0.02 eV at most), and 4 vacancies' formation energies by 0.01 eV on average (0.3% of their size, and 0.02 eV at most). The search can miss a lower path or form. Of 53 routes that a test searched again, twice as hard and with other potentials, 4 ended with a saddle or a resting form over 0.1 eV lower, and 2 with one that much higher, by up to 23% of the barrier. Binding energies are less sure in proportion. The denser mesh moved 7 of them by 0.03 eV on average (9% of their size, and 0.06 eV at most), and the larger cells moved 10 by 0.04 eV (10%, and 0.14 eV at most).", "host": {"name": "Rh", "structure": "face-centred cubic", "space_group": "Fm-3m (225)", "r²SCAN lattice constants, Å": [3.801, 3.801, 3.801], "r²SCAN bulk modulus, GPa": 280, "supercell": "108 sites, at least 11.4 Å from their images"}, "values": {"migration barrier, eV": {"r²SCAN": 2.05, "PBEsol": 2.21, "RPBE": 1.86, "optB86b-vdW": 2.01}, "vacancy's formation energy, eV": {"r²SCAN": 1.84, "PBEsol": 2.17, "RPBE": 1.76, "optB86b-vdW": 2.04}, "activation energy with equilibrium vacancies, eV": {"r²SCAN": 2.7, "PBEsol": 3.13, "RPBE": 2.52, "optB86b-vdW": 2.91}, "binding energy of the lowest pair, eV": {"r²SCAN": 1.19, "PBEsol": 1.25, "RPBE": 1.1, "optB86b-vdW": 1.15}, "activation energy at a fixed concentration of vacancies, eV": {"r²SCAN": 0.86, "PBEsol": 0.96, "RPBE": 0.77, "optB86b-vdW": 0.86}, "r²SCAN binding energy of a pair 4.66 Å apart, partly with the quicker settings, eV": 0.15, "the path's highest hop that moves the guest": {"in which": "an atom of Rh moves 2.53 Å", "its top over the lowest pair, eV": {"r²SCAN": 2.05, "PBEsol": 2.21, "RPBE": 1.86, "optB86b-vdW": 2.01}}, "directions": "That barrier is for travel in all three dimensions.", "agreement": "r²SCAN, PBEsol, RPBE and optB86b-vdW put the migration barrier from 1.86 to 2.21 eV, a spread of 17% of r²SCAN's value."}, "rates": {"about": "Each is log₁₀ of a rate in s⁻¹, as ν exp(−E/kT) with that functional's energy. ν is 3.7 THz, the frequency in a sine-shaped well of the limiting hop's r²SCAN height, length and mass. That leaves out the entropy and the number of equivalent hops, which can add two or more decades, and an error of 0.1 eV is 0.75 decades at 400 °C.", "one pair's passages over the highest saddle": {"100 °C": {"r²SCAN": -15.1, "PBEsol": -17.3, "RPBE": -12.6, "optB86b-vdW": -14.6}, "400 °C": {"r²SCAN": -2.7, "PBEsol": -4.0, "RPBE": -1.4, "optB86b-vdW": -2.5}, "800 °C": {"r²SCAN": 3.0, "PBEsol": 2.2, "RPBE": 3.8, "optB86b-vdW": 3.1}}, "one guest atom's, with equilibrium vacancies": {"100 °C": {"r²SCAN": -23.9, "PBEsol": -29.7, "RPBE": -21.5, "optB86b-vdW": -26.7}, "400 °C": {"r²SCAN": -7.6, "PBEsol": -10.9, "RPBE": -6.3, "optB86b-vdW": -9.2}, "800 °C": {"r²SCAN": -0.1, "PBEsol": -2.1, "RPBE": 0.7, "optB86b-vdW": -1.1}}}, "the lowest form, in r²SCAN": {"form": "The guest lies off the sites, 0.94 Å from the nearest. Empty sites: Rh (0.9 Å from the guest), Rh (1.7 Å from the guest).", "guest's nearest atoms' distances, Å": {"Rh": [2.55, 2.55, 2.55, 2.55, 2.92, 2.92, 3.22, 3.22, 3.25, 3.25, 3.25, 3.25]}, "guest's Bader charge, e": 1.27, "guest's Bader volume, Å³": 17.3, "guest's moment, μB": 0.0, "relaxation volume, Å³": 7.7, "atoms around the guest (x y z from it, Å)": "Rh 0.72 -1.33 2.05; Rh -1.33 0.72 2.05; Rh 0.72 -1.33 -2.05; Rh -1.33 0.72 -2.05; Rh 2.63 -1.27 0.00; Rh -1.27 2.63 0.00; Rh -3.16 0.66 0.00; Rh 0.66 -3.16 0.00; Rh 0.66 2.56 1.90; Rh 2.56 0.66 1.90; Rh 0.66 2.56 -1.90; Rh 2.56 0.66 -1.90"}, "the highest saddle, in r²SCAN": {"on a hop in which": "an atom of Rh moves 2.53 Å", "that atom's nearest atoms' distances, Å": {"Rh": [2.46, 2.46, 2.49, 2.5, 2.85, 2.92, 2.99, 3.0], "La": [3.07]}, "guest's nearest atoms' distances, Å": {"Rh": [2.64, 2.64, 2.67, 2.71, 2.81, 2.82, 2.93, 2.93, 2.96, 2.98, 3.07, 3.09]}, "guest's Bader charge, e": 1.24, "guest's Bader volume, Å³": 16.3, "guest's moment, μB": 0.0, "relaxation volume, Å³": 10.6, "atoms around the guest (x y z from it, Å)": "Rh 1.99 -1.70 0.32; Rh 1.99 0.30 -1.71; Rh -2.04 0.23 -1.70; Rh -2.08 -1.69 0.42; Rh -0.04 2.25 -1.67; Rh -0.03 -1.67 2.28; Rh 1.90 2.22 0.28; Rh 1.89 0.28 2.22; Rh -1.96 2.20 0.27; Rh -1.97 0.28 2.22; Rh -0.88 -2.45 -1.64; Rh -0.04 2.19 2.18"}, "path": {"about": "Energies here are r²SCAN's with the quicker settings, over form A, which is the lowest with the final ones. These hops can be repeated without end, and each round advances the guest by 1.34 Å along [0 1 -1] on average.", "forms": {"A": {"energy, eV": 0.0, "form": "The guest lies off the sites, 0.94 Å from the nearest. Empty sites: Rh (0.9 Å from the guest), Rh (1.7 Å from the guest)."}, "B": {"energy, eV": 1.04, "form": "The guest is on a site of Rh, 0.04 Å from its centre. Empty site: Rh (4.6 Å from the guest)."}}, "hops": [{"from": "A", "to": "B", "in which": "an atom of Rh moves 2.53 Å", "top, eV": 1.89}, {"from": "B", "to": "A", "in which": "an atom of Rh moves 2.53 Å", "top, eV": 1.89}, {"from": "A", "to": "A", "in which": "the guest moves 0.81 Å", "top, eV": 0.0}]}, "run_times": ["r²SCAN relaxation of the perfect supercell, in our DFT code (108 atoms): 53 s on 16 vCPUs (AMD EPYC).", "r²SCAN single points at the full cutoff, on the fine mesh with a search for lower electronic states, and on the coarse mesh, in our DFT code, 5 runs (107 to 108 atoms): 690 to 1,970 s each on 16 vCPUs (AMD EPYC, Intel Xeon).", "single points in PBEsol, RPBE, optB86b-vdW, in our DFT code, 4 runs (107 to 108 atoms): 174 to 508 s each on 8 vCPUs (AMD EPYC).", "relaxations of a reference crystal or molecule in each functional, in our DFT code, 4 runs (1 to 4 atoms): 6 to 47 s each on 8 vCPUs (AMD EPYC).", "a search for forms and paths with the learned potential PET-OMat-S 1.0, which only proposes structures (107 atoms): 178 s on 8 vCPUs (Intel Xeon).", "a stretch of the search for the lowest path, which is many r²SCAN relaxations and elastic bands, in our DFT code (107 atoms): 822 s on 16 vCPUs (AMD EPYC).", "a search for single sites' forms with the learned potential PET-OMat-S 1.0, which only proposes structures, 2 runs (107 to 108 atoms): 49 to 76 s each on 4 vCPUs (Intel Xeon).", "r²SCAN relaxations of one site, in our DFT code, 2 runs (107 to 108 atoms): 56 to 64 s each on 8 vCPUs (AMD EPYC)."]}